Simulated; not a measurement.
{"formula": "ZrTiCuGa", "space_group": "F-43m", "property": "orbital make-up of the electronic states", "method": {"name": "r²SCAN, with Löwdin's projections of the states", "program": "our DFT code", "known_error": "In our tests on 61 crystals, our DFT code and VASP agreed within 0.05 eV on a centre and 1 point on a share nine times in ten, but another choice of orbitals often changes a share by 10 to 60% of itself, and typically moves a centre by 0.1 eV, or by 0.3 for an early metal's d and 0.7 for a metal's p."}, "notes": ["Our DFT code projects the states on free atoms' orbitals, made orthogonal by Löwdin's method, and our own script averages over energy, so counts and shares are approximate.", "A shell's centre is the mean energy of the middle 80% of its filled states, over all its element's atoms, and its marks are the means around their 10% and 90% points. Its count includes its share of the bonds, so a formally empty shell has one too.", "Energies are from the Fermi level, and states are counted down to −12 eV, or −17 for Zr 4d, Ti 3d, Ga 4s and Ga 4p. A shell may have gaps between its marks, so its centre is a mean and needn't be a level. Weight in a distant band can pull a mark far out, and the centre too.", "Densities of states are of both spins, and are converged to about 5%, except beside narrow peaks and in dips. Those at the Fermi level are averaged over about 0.1 eV, so beside a steep edge they take in its tail.", "The rest of the states lies in shells that aren't named, such as most elements' outer s, or in no orbital, as between the atoms. Most metals' empty p shells aren't projected on, so their neighbours' counts and shares take in part of that weight."], "caution": "The crystal's structure or ground state is in some doubt; see the notes after the results.", "values": {"filled_shells": {"Zr 4d": {"electrons_per_atom": 3.3, "centre_eV": -2.26, "lower_mark_eV": -5.2, "upper_mark_eV": -0.5}, "Ti 3d": {"electrons_per_atom": 2.8, "centre_eV": -1.55, "lower_mark_eV": -4.2, "upper_mark_eV": -0.4}, "Cu 3d": {"electrons_per_atom": 9.7, "centre_eV": -3.34, "lower_mark_eV": -3.8, "upper_mark_eV": -2.2}, "Ga 4s": {"electrons_per_atom": 1.2, "centre_eV": -7.0, "lower_mark_eV": -8.2, "upper_mark_eV": -3.6}, "Ga 4p": {"electrons_per_atom": 2.7, "centre_eV": -2.68, "lower_mark_eV": -5.0, "upper_mark_eV": -0.9}}, "states_at_the_fermi_level_per_eV_per_atom": 0.37, "mean_states_per_eV_per_atom_in_ranges_from_the_fermi_level": {"−1.5 to 0 eV": 0.74, "−0.3 to 0 eV": 0.36, "0 to 0.3 eV": 0.51, "0 to 1.5 eV": 0.87}, "shares_at_the_fermi_level_percent": {"Ti 3d": 43, "Zr 4d": 41, "Ga 4p": 4, "Cu 3d": 4, "the rest": 7}, "states_at_the_fermi_level_per_eV_per_atom_of_its_element": {"Zr 4d": 0.62, "Ti 3d": 0.64, "Cu 3d": 0.06, "Ga 4s": 0.007, "Ga 4p": 0.064}}, "structure": {"cell": {"a": 6.429}, "sites": [["Zr", "4a", 0, 0, 0], ["Ti", "4b", 0.5, 0.5, 0.5], ["Cu", "4c", 0.25, 0.25, 0.25], ["Ga", "4d", 0.75, 0.75, 0.75]], "relaxed_in": "r²SCAN", "starting_structure": "a calculated one from the Alexandria database"}, "ground_state": {"method": "r²SCAN", "program": "our DFT code", "energy_above_hull_meV_per_atom": 104, "magnetic_order": "antiferromagnetic"}, "notes_on_the_results": {"notes": ["Within 1.5 eV of the Fermi level the density of states, per eV and atom and averaged over about 0.1 eV, is highest (1.23) at +1.15 eV. Within 1.5 eV of the Fermi level it is lowest (0.36) at −0.10 eV.", "The remaining notes are on the crystal's structure and ground state.", "Only some starts reach its moments, and DFT often gives such a metal moments that the real one lacks, so this one's may not be real.", "In its magnetic order, a distortion strains the crystal by up to 1.0%, which is averaged out in the structure that is given."]}, "run_times": {"this_property": ["Our DFT code, r²SCAN single point with density of states (16 atoms, 6×6×6 k-mesh, 12×12×12 k-mesh for the density of states, spin-polarised): 3.0 min on 16 vCPUs (Intel Xeon)."]}}